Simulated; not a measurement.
{"formula": "BaV2SbO8", "space_group": "P-3", "property": "a calculation that gave no result", "of": {"calculation": "the spins' linear response", "settings": {"transition": "Curie", "functional": "r2SCAN"}}, "method": {"name": "the spins' linear response, for the crystal as relaxed in r²SCAN+U (U = 1 eV on V)", "program": "dft"}, "notes": ["The remaining notes are on the crystal's structure and ground state.", "r²SCAN+U can choose the wrong magnetic order, or give one to a crystal that really has none."], "caution": "The crystal's structure or ground state is in some doubt; see the notes after the results.", "structure": {"cell": {"a": 5.353, "c": 7.458}, "sites": [["Ba", "1a", 0, 0, 0], ["V", "2d", "1/3", "2/3", 0.2627], ["Sb", "1b", 0, 0, 0.5], ["O", "2d", "1/3", "2/3", 0.0417], ["O", "6g", 0.0633, 0.3229, 0.3309]], "relaxed_in": "r²SCAN+U (U = 1 eV on V)", "starting_structure": "a calculated one from the Alexandria database"}, "ground_state": {"method": "r²SCAN+U", "program": "dft", "energy_above_hull_meV_per_atom": 97, "magnetic_order": "ferromagnetic", "kind_of_order_is_decided_in_this_method": false}, "notes_on_the_results": {"notes": ["The calculation in r²SCAN gave no ordering temperature. The response leaves out the U with which the crystal was relaxed. In this calculation the moments die, so there is nothing to couple.", "The remaining notes are on the crystal's structure and ground state.", "The magnetic order is undecided, since the lowest states are too close to rank with confidence.", "The crystal comes out as a metal with its U, which suits insulators: a U favours moments, and an order of charges or orbitals that would open a gap can be missed."]}, "run_times": {"this_calculation": ["r²SCAN single point (12 atoms, 81 k-points, spin-polarised, light settings): 20 s on 4 vCPUs (AMD EPYC)."]}}